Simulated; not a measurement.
{"formula": "Zr2PdGa", "space_group": "P4/mmm", "property": "relaxed structure and formation energy", "method": {"name": "r²SCAN", "program": "dft", "known_error": "On alloys and other crystals with few anions or none in our tests, it missed measured formation enthalpies by 0.05 eV per atom and volumes by 1.5% on average. Its competing phases and elements may have used any of our builds. Put on one zero, their energies agreed within 0.13 meV per atom in nine of ten, but about one magnetic run in fifty ended in another state."}, "notes": ["A learned potential took the relaxation's first steps, and DFT finished it. No distortion of lower symmetry was looked for, except any that an order of spins or orbitals brings, so the crystal may be unstable against one.", "The hull is built from a list of measured and predicted phases of these elements, in the same method. Most of those were relaxed by a learned potential and then loosely by DFT, which in a few left the potential's cell as it was.", "In our tests the cohesive energies of 22 transition metals missed by 0.4 eV per atom on average, and a compound carries its elements' errors in proportion.", "The states at the Fermi level are averaged over about 0.1 eV.", "The formation energy is relative to ω-Zr (lower in r²SCAN than its usual form), fcc Pd (ferromagnetic in r²SCAN, unlike the real metal; the moments lower that metal by about 10 meV per Pd atom) and α-Ga.", "Our list of phases has no other structure of this formula, so none was compared."], "structure": {"cell": {"a": 4.32, "c": 3.947}, "sites": [["Zr", "2e", 0, 0.5, 0.5], ["Pd", "1a", 0, 0, 0], ["Ga", "1c", 0.5, 0.5, 0]], "relaxed_in": "r²SCAN", "before_relaxation": {"source": "a calculated one from the Alexandria database", "space_group": "P4/mmm", "cell": {"a": 4.325, "c": 4.005}, "sites": [["Zr", "2e", 0, 0.5, 0.5], ["Pd", "1a", 0, 0, 0], ["Ga", "1c", 0.5, 0.5, 0]]}}, "values": {"formation_energy_eV_per_atom": -0.583, "energy_above_hull_meV_per_atom": 119, "cohesive_energy_eV_per_atom": 5.16, "band_gap_eV": 0.0, "states_at_fermi_level_per_eV_per_atom": 0.89, "unenhanced_sommerfeld_coefficient_mJ_per_K2_per_mol_of_atoms": 2.1, "density_g_per_cm3": 8.08, "volume_Å3_per_atom": 18.42, "magnetic_order": "none", "dimensions_of_bonding": 3, "is_polar": false, "nearest_neighbours_Å": {"Zr–Ga": 2.93, "Zr–Pd": 2.93}, "neighbours": {"Zr": "4 Pd at 2.93 Å, 4 Ga at 2.93 Å and 4 Zr at 3.06 Å [cuboctahedron]", "Pd": "8 Zr at 2.93 Å and 4 Ga at 3.06 Å [cuboctahedron]", "Ga": "8 Zr at 2.93 Å and 4 Pd at 3.06 Å [cuboctahedron]"}, "shortest_distances_of_other_pairs_Å": {"Pd–Pd": 3.95, "Ga–Ga": 3.95}, "lowest_mixture_of_other_formulas": [{"formula": "ZrGa", "space_group": "I4_1/amd", "share_of_atoms": 0.5, "formation_energy_eV_per_atom": -0.724, "structure_is_from": "the Materials Project"}, {"formula": "ZrPd", "space_group": "Cmcm", "share_of_atoms": 0.5, "formation_energy_eV_per_atom": -0.68, "structure_is_from": "the Materials Project"}], "energy_above_that_mixture_meV_per_atom": 119}, "notes_on_the_results": {"notes": ["No lower state came from starting with parallel or opposed spins. The first, coarse run had moments, which died in the relaxation."]}, "run_times": {"relaxation_and_ground_state": ["The learned potential PET-MAD, first guess at the structure, which DFT may not use (4 atoms): 18 s on 4 vCPUs (AMD EPYC).", "r²SCAN single point, 15 runs: from 5 s (4 atoms, 384 k-points, light settings) to 27 s (8 atoms, 192 k-points, spin-polarised, light settings) on 4 vCPUs (Intel Xeon), summing to 3.6 min.", "r²SCAN relaxation, 2 runs (4 atoms, 490 k-points, spin-polarised, 4 steps): 23 to 25 s each on 4 vCPUs (Intel Xeon).", "r²SCAN relaxation (4 atoms, 2,816 k-points, 6 steps): 7 s on 16 vCPUs (AMD EPYC).", "r²SCAN single point with band energies (4 atoms, 588 k-points, bands at 270 k-points): 11 s on 4 vCPUs (Intel Xeon).", "Together these used 22 vCPU-minutes."]}}